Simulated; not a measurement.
{"formula": "BaEuI2Br2", "space_group": "P2/c", "property": "Bader charges", "method": {"name": "r²SCAN+rVV10, with Bader's analysis of the density", "program": "our DFT code", "known_error": "In our tests on over 100 crystals, our DFT code's and VASP's mean charges of an element differed by 0.01 e in the median, and by about 0.3 e at most, in perchlorates, where our DFT code's match a calculation with all the electrons."}, "notes": ["A Bader charge is not an oxidation state: in a salt it's usually smaller, and in an alloy it also counts how the atoms share the space.", "Our own script averages the atoms' charges, and gives any maximum of the density on a bond between two like atoms of a non-metal or metalloid to those atoms.", "The values leave out spin–orbit coupling.", "The remaining notes are on the crystal's structure and ground state.", "r²SCAN can make the volume of a compound of divalent Eu 5% too small.", "r²SCAN puts europium's filled 4f states too high, so the real gap may be much wider than r²SCAN's.", "With spin–orbit coupling a gap in r²SCAN+rVV10 is usually too narrow, so it needn't be nearer the real one than the gap without.", "r²SCAN+rVV10 can choose the wrong magnetic order, or give one to a crystal that really has none."], "caution": "The crystal's structure or ground state is in some doubt; see the notes after the results.", "structure": {"cell": {"a": 7.688, "b": 8.022, "c": 7.946, "beta": 97.09}, "sites": [["Ba", "2e", 0, 0.25, 0.25], ["Eu", "2f", 0.5, 0.6602, 0.25], ["I", "4g", 0.2527, 0.055, 0.5846], ["Br", "4g", 0.2481, 0.4541, 0.9914]], "relaxed_in": "r²SCAN+rVV10", "starting_structure": "a calculated one, made by putting other elements into a structure from the Materials Project or the Crystallography Open Database and relaxing it with the learned potential PET-OMat"}, "values": {"mean_charges_e": {"Ba": 1.55, "Eu": 1.52, "I": -0.74, "Br": -0.8}, "mean_basin_volumes_Å3": {"Ba": 28.6, "Eu": 22.4, "I": 51.8, "Br": 41.4}}, "ground_state": {"method": "r²SCAN+rVV10", "program": "our DFT code", "energy_above_hull_meV_per_atom": 94, "magnetic_order": "ferromagnetic", "kind_of_order_is_decided_in_this_method": false}, "notes_on_the_results": {"notes": ["The basins leave out 2% of the cell, where the density is under 0.001 electrons per bohr³.", "The remaining notes are on the crystal's structure and ground state.", "The magnetic order is undecided, since the lowest states are too close to rank with confidence.", "The gap depends on the order: in r²SCAN+rVV10 and on the same k-points, another state, with opposed spins and no net moment, has a gap that is 0.05 eV wider."]}, "run_times": {"this_property": ["Our DFT code, r²SCAN+rVV10 single point with Bader charges (12 atoms, 96 k-points, spin-polarised): 57 s on 16 vCPUs (Intel Xeon)."]}}